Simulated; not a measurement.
{"formula": "CsCuRhF6", "space_group": "Imma", "property": "refractive index and optical absorption", "method": {"name": "r²SCAN by independent particles, moved to HSE06's gap, without excitons, local fields, phonons or spin–orbit coupling", "program": "dft", "known_error": "We have no test on magnets, and in our tests on 54 other crystals with direct gaps over 1.2 eV, it missed the refractive index measured below the gap by 3% on average."}, "notes": ["The onsets share the error of HSE06's gap. In our tests on 44 magnetic insulators of 3d metals, HSE06 missed the measured gap, mostly an edge of absorption, by 0.7 eV on average, and was usually too wide.", "The remaining notes are on the crystal's structure and ground state.", "r²SCAN can choose the wrong magnetic order, or give one to a crystal that really has none."], "caution": "Some of these results are doubtful; see the notes after them.", "structure": {"cell": {"a": 7.144, "b": 7.371, "c": 10.738}, "sites": [["Cs", "4e", 0, 0.25, 0.609], ["Cu", "4c", 0.25, 0.25, 0.25], ["Rh", "4a", 0, 0, 0], ["F", "4e", 0, 0.25, 0.3053], ["F", "4e", 0, 0.25, 0.9276], ["F", "16j", 0.203, 0.0496, 0.1201]], "relaxed_in": "r²SCAN", "starting_structure": "a calculated one from the Materials Project"}, "values": {"refractive_index_at_long_wavelengths": 1.65, "electronic_permittivity": 2.73, "refractive_index_at_589_nm": 1.69, "refractive_index_at_589_nm_by_polarisation": {"along a": 1.7, "along b": 1.69, "along c": 1.68}, "birefringence_at_long_wavelengths": 0.018, "birefringence_at_589_nm": 0.017, "abbe_number": 23, "onset_of_direct_absorption_at_1_per_μm_eV": 3.7, "onset_above_band_gap_eV": 0.45, "onset_of_direct_absorption_at_10_per_μm_eV": 3.8, "direct_absorption_at_589_nm_per_μm": 0, "efficiency_of_an_ideal_solar_cell_0.5_μm_thick_by_direct_absorption_percent": 0.6}, "ground_state": {"method": "r²SCAN", "program": "dft", "energy_above_hull_meV_per_atom": 0, "magnetic_order": "antiferromagnetic"}, "notes_on_the_results": {"notes": ["Every transition is moved up by 2.44 eV, which makes the least direct gap 3.27 eV, as in HSE06. That is also its band gap, to within 0.02 eV.", "The transition across r²SCAN's least direct gap, at Γ, is forbidden or nearly so: its Kane energy 2|p|²/m is under 0.01 eV. No transition at that point up to 3.0 eV higher has a mean Kane energy of 1 eV.", "Direct absorption that is under 1 per μm, but can still matter in a thick piece, begins at the least direct gap of 3.27 eV.", "The polarisations' onsets lie close together: their spread, from where one reaches 1 per μm to where all do, is 0.06 eV.", "Up to 10 eV, the mean ε₂, smoothed by 0.1 eV, has peaks of 0.82 at 3.9 eV, 1.9 at 5.1 eV, 0.82 at 7.5 eV and 2.2 at 9.0 eV.", "The shift exceeds the gap that it corrects, so the strength of the absorption near the edge is uncertain. Where that absorption is strong, the index is uncertain too, even at long wavelengths. In a magnet one shift for all transitions is crude, and those within an ion's own shell, which colour many such crystals, are missing.", "The remaining notes are on the crystal's structure and ground state.", "Without a U, the gap in r²SCAN of a compound with moments on an open d shell can be several times too narrow."]}, "run_times": {"this_property": ["HSE06 single point with band energies (18 atoms, 3×3×3 k-mesh, bands at 4 k-points, spin-polarised): 36 s on 16 vCPUs (AMD EPYC).", "r²SCAN single point with independent-particle optics (18 atoms, 144 k-points, 36-point k-mesh for the optics, 156 bands, k·p interpolation between the k-points, spin-polarised): 38 s on 16 vCPUs (AMD EPYC).", "r²SCAN single point with independent-particle optics (18 atoms, 144 k-points, 1 k-point for the optics, 34 empty bands, spin-polarised): 45 s on 16 vCPUs (AMD EPYC).", "Together these used 32 vCPU-minutes."]}}